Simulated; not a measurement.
{"formula": "K2MgSnS4", "space_group": "I-4", "property": "relaxed structure and formation energy", "method": {"name": "r²SCAN+rVV10", "program": "dft"}, "notes": ["A learned potential took the relaxation's first steps, and DFT finished it. No distortion of lower symmetry was looked for, except any that an order of spins or orbitals brings, so the crystal may be unstable against one.", "The values with spin–orbit coupling rest on a further run, with no atom moved. All the others leave it out.", "The hull is built from a list of measured and predicted phases of these elements, in the same method. Most of those were relaxed by a learned potential and then loosely by DFT, which in a few left the potential's cell as it was.", "A label such as K1 counts that element's sites, in the structure's order.", "The formation energy is relative to bcc K, hcp Mg, grey Sn and orthorhombic S₈.", "Our list of phases has no other structure of this formula, so none was compared.", "The gap in r²SCAN+rVV10 is typically 20 to 30% too narrow, by our tests."], "values": {"formation_energy_eV_per_atom": -1.237, "energy_above_hull_meV_per_atom": 15, "cohesive_energy_eV_per_atom": 3.67, "band_gap_eV": 3.0, "gap_is_direct": true, "least_direct_gap_eV": 3.0, "density_g_per_cm3": 2.66, "volume_Å3_per_atom": 27.28, "magnetic_order": "none", "formation_energy_with_spin_orbit_eV_per_atom": -1.235, "band_gap_with_spin_orbit_eV": 3.0, "least_direct_gap_with_spin_orbit_eV": 3.0, "dimensions_of_bonding": 3, "is_polar": false, "nearest_neighbours_Å": {"Sn–S": 2.4, "Mg–S": 2.43, "K–S": 3.06}, "neighbours": {"K1": "4 S at 3.06 Å [KS₄, with angles of 95 and 145°]", "K2": "8 S (4 at 3.28 and 4 at 3.67 Å) [distorted KS₈ triangular dodecahedron]", "Mg": "4 S at 2.43 Å [MgS₄, with angles of 98 and 136°]", "Sn": "4 S at 2.40 Å [SnS₄ tetrahedron, angles 104 to 120°]", "S": "1 Sn at 2.40 Å, 1 Mg at 2.43 Å and 3 K (1 at 3.06, 1 at 3.28 and 1 at 3.67 Å)"}, "lowest_mixture_of_other_formulas": [{"formula": "K2SnS3", "space_group": "P-1", "share_of_atoms": 0.75, "formation_energy_eV_per_atom": -1.102, "structure_is_from": "the Materials Project"}, {"formula": "MgS", "space_group": "Fm-3m", "share_of_atoms": 0.25, "formation_energy_eV_per_atom": -1.699, "structure_is_from": "the Materials Project"}], "energy_above_that_mixture_meV_per_atom": 15}, "structure": {"cell": {"a": 7.193, "c": 8.438}, "sites": [["K", "2a", 0, 0, 0], ["K", "2c", 0, 0.5, 0.25], ["Mg", "2b", 0, 0, 0.5], ["Sn", "2d", 0, 0.5, 0.75], ["S", "8g", 0.1684, 0.2648, 0.6082]], "relaxed_in": "r²SCAN+rVV10", "before_relaxation": {"source": "a calculated one, made by putting other elements into a structure from the Materials Project or the Crystallography Open Database and relaxing it with the learned potential PET-OMat", "space_group": "I-4", "cell": {"a": 7.192, "c": 9.036}, "sites": [["K", "2a", 0, 0, 0], ["K", "2c", 0, 0.5, 0.25], ["Mg", "2b", 0, 0, 0.5], ["Sn", "2d", 0, 0.5, 0.75], ["S", "8g", 0.1661, 0.2637, 0.612]]}}, "notes_on_the_results": {"notes": ["Through its 4 S, Mg shares corners with 4 Sn. Through its 4 S, Sn shares corners with 4 Mg. That count leaves out K.", "No moments survive from a start with parallel spins.", "The band gap is direct, at Γ."], "on_the_method": {"known_error": "On compounds with a large volume per atom in our tests, it missed measured formation enthalpies by 0.06 eV per atom and volumes by 1.7% on average. Its competing phases and elements may have used any of our builds. Put on one zero, their energies agreed within 0.13 meV per atom in nine of ten, but about one magnetic run in fifty ended in another state."}}, "run_times": {"relaxation_and_ground_state": ["r²SCAN+rVV10 single point, 3 runs (8 atoms): from 10 s (3×3×3 k-mesh) to 15 s (4×4×4 k-mesh, spin-polarised) on 4 vCPUs (Intel Xeon), summing to 39 s.", "r²SCAN+rVV10 relaxation (8 atoms, 4×4×4 k-mesh, 5 steps): 15 s on 4 vCPUs (Intel Xeon).", "r²SCAN+rVV10 single point with band energies, 2 runs (8 atoms, 4×4×4 k-mesh): 13 s (bands at 3 k-points) and 17 s (bands at 42 k-points) on 4 vCPUs (Intel Xeon).", "r²SCAN+rVV10+SOC single point with band energies (8 atoms, 3×3×3 k-mesh, bands at 7 k-points): 13 s on 4 vCPUs (Intel Xeon).", "Together these used 6.5 vCPU-minutes."]}}